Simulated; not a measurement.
{"formula": "HfTi2N", "space_group": "Cmmm", "property": "relaxed structure and formation energy", "method": {"name": "r²SCAN", "program": "dft", "known_error": "On compounds other than oxides and halides in our tests, it missed measured formation enthalpies by 0.06 eV per atom and volumes by 1.6% on average. Its competing phases and elements may have used one too. Put on one zero, their energies agreed within 0.13 meV per atom in nine of ten, but about one magnetic run in fifty ended in another state."}, "notes": ["A learned potential took the relaxation's first steps, and DFT finished it. No distortion of lower symmetry was looked for, except any that an order of spins or orbitals brings, so the crystal may be unstable against one.", "The values with spin–orbit coupling rest on a further run, with no atom moved. All the others leave it out.", "The hull is built from a list of measured and predicted phases of these elements, in the same method. Most of those were relaxed by a learned potential and then loosely by DFT, which in a few left the potential's cell as it was.", "In our tests the cohesive energies of 22 transition metals missed by 0.4 eV per atom on average, and a compound carries its elements' errors in proportion.", "The states at the Fermi level are averaged over about 0.1 eV.", "The formation energy is relative to hcp Hf, ω-Ti (lower in r²SCAN than its usual form) and N₂ molecules.", "Our list of phases has no other structure of this formula, so none was compared."], "values": {"formation_energy_eV_per_atom": -1.117, "energy_above_hull_meV_per_atom": 0, "cohesive_energy_eV_per_atom": 6.25, "band_gap_eV": 0.0, "states_at_fermi_level_per_eV_per_atom": 0.39, "unenhanced_sommerfeld_coefficient_mJ_per_K2_per_mol_of_atoms": 0.91, "density_g_per_cm3": 8.07, "volume_Å3_per_atom": 14.82, "magnetic_order": "none", "formation_energy_with_spin_orbit_eV_per_atom": -1.117, "band_gap_with_spin_orbit_eV": 0.0, "states_at_fermi_level_with_spin_orbit_per_eV_per_atom": 0.39, "dimensions_of_bonding": 3, "is_polar": false, "nearest_neighbours_Å": {"Ti–N": 2.05, "Hf–N": 2.3}, "neighbours": {"Hf": "2 N at 2.30 Å (180° apart), 2 Hf at 3.05 Å and 12 Ti (8 at 3.08 and 4 at 3.24 Å)", "Ti": "2 N at 2.05 Å (96° apart), 5 Ti (1 at 2.73, 2 at 2.74 and 2 at 3.05 Å) and 6 Hf (4 at 3.08 and 2 at 3.24 Å)", "N": "4 Ti at 2.05 Å and 2 Hf at 2.30 Å [NTi₄Hf₂ octahedron, angles 84 to 96°]"}, "lowest_mixture_of_other_formulas": [{"formula": "Ti2N", "space_group": "P4_2/mnm", "share_of_atoms": 0.75, "formation_energy_eV_per_atom": -1.458, "structure_is_from": "the Materials Project"}, {"formula": "Hf", "share_of_atoms": 0.25}], "energy_above_that_mixture_meV_per_atom": -24}, "structure": {"cell": {"a": 4.6, "b": 8.459, "c": 3.047}, "sites": [["Hf", "2a", 0, 0, 0], ["Ti", "4j", 0, 0.3385, 0.5], ["N", "2b", 0.5, 0, 0]], "relaxed_in": "r²SCAN", "before_relaxation": {"source": "a calculated one, made by putting other elements into a structure from the Materials Project or the Crystallography Open Database and relaxing it with the learned potential PET-OMat", "space_group": "Cmmm", "cell": {"a": 4.575, "b": 8.496, "c": 3.067}, "sites": [["Hf", "2a", 0, 0, 0], ["Ti", "4j", 0, 0.3376, 0.5], ["N", "2b", 0.5, 0, 0]]}}, "notes_on_the_results": {"notes": ["The relaxed crystal is itself among the listed phases, one from OQMD.", "No lower state came from starting with parallel spins."]}, "run_times": {"relaxation_and_ground_state": ["r²SCAN single point, 4 runs (4 atoms): from 6 s (150 k-points, spin-polarised) to 10 s (540 k-points, spin-polarised, light settings) on 4 vCPUs, summing to 30 s.", "r²SCAN relaxation, 2 runs (4 atoms, 6 steps): 7 s (648 k-points) and 50 s (3,672 k-points) on 4 vCPUs.", "r²SCAN single point with band energies (4 atoms, 800 k-points, bands at 546 k-points): 11 s on 4 vCPUs (AMD EPYC 9R45).", "r²SCAN single point with density of states (4 atoms, 2,793 k-points): 21 s on 4 vCPUs (Intel Xeon 6975P-C).", "r²SCAN+SOC single point with density of states (4 atoms, 2,793 k-points): 22 s on 16 vCPUs (Intel Xeon).", "Together these used 14 vCPU-minutes."]}}